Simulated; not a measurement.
{"formula": "ScMn0.5Ag0.5Ge", "space_group": "P-62m", "property": "random alloy", "of": {"alloy": "ScMn1-xAgxGe", "x": 0.5}, "method": {"name": "r²SCAN on a special quasirandom cell of 54 atoms, at 0 K and without the entropy of mixing", "program": "The DFT code, and icet 4.0 for the arrangement", "known_error": "We have no test on such alloys, and in our tests on eight alloys of two metals, the mixing energy missed the measured or fitted one by 17 meV per atom on average, and by 48 in Cu–Au."}, "notes": ["The cell's spins were started in the antiferromagnetic order that was found for ScMnGe. No other start was tried, so a lower state may exist, and a real alloy's spins may be disordered. The mixing energy is taken from each end member's own lowest state, which for ScAgGe has no moments.", "In our tests on metals, r²SCAN made strong magnets' moments 14% too large on average, and gave moments to many that have no magnetic order, which can also shift a mixing energy."], "structure": {"cell": {"a": 6.802, "c": 4.015}, "sites": [["Sc", "3f", 0.4192, 0, 0], [{"Mn": 0.5, "Ag": 0.5}, "3g", 0.7522, 0, 0.5], ["Ge", "1a", 0, 0, 0], ["Ge", "2d", "1/3", "2/3", 0.5]], "relaxed_in": "r²SCAN", "starting_structure": "one between the relaxed ScMnGe and ScAgGe, both begun in the structure of ScMnGe, which is a calculated one from the Materials Project"}, "values": {"mixing_energy_meV_per_atom": 14.1, "interaction_parameter_eV_per_shared_site": 0.169, "formation_energy_eV_per_atom": -0.628, "net_spin_moment_μB_per_atom": null, "mean_sizes_of_spin_moments_in_atomic_spheres_μB": {"Sc": 0.09, "Mn": 3.58}, "density_g_per_cm3": 6.16, "volume_Å3_per_atom": 17.87, "volume_above_vegards_law_percent": 0.3}, "ground_state": {"method": "r²SCAN", "program": "dft", "energy_above_hull_meV_per_atom": 16}, "notes_on_the_results": {"notes": ["The mixing energy takes the end members on the cell's own k-points, and would be 14.1 meV per atom with them on their usual meshes. In our tests on small cells of metals, the k-points left errors of up to 4 meV per atom in the mixing energy.", "The cell's net moment of 0.05 μB per atom doesn't count as a value, since it depends on how this one arrangement shares the atoms between the two directions of spin.", "The structure is the supercell's average, in ScMnGe's symmetry, and the atoms lie up to 0.14 Å from its sites. A learned potential took the relaxation's first steps, and DFT finished it.", "The formation energy is relative to hcp Sc (ferromagnetic in r²SCAN, unlike the real metal; the moments lower that metal by about 40 meV per Sc atom), fcc Ag, antiferromagnetic δ-Mn (lower in r²SCAN than its usual form) and diamond Ge."]}, "run_times": {"this_property": ["r²SCAN single point, 7 runs (spin-polarised): from 19 s to 1.7 min (both of those: 18 atoms, 180 k-points, light settings) on 4 vCPUs, summing to 6.9 min.", "r²SCAN single point, 3 runs (18 atoms, 180 k-points, spin-polarised, light settings): 14 to 33 s each on 16 vCPUs, summing to 64 s.", "r²SCAN single point, 3 runs (18 atoms, spin-polarised): from 3 s to 5 s (both of those: 180 k-points, light settings) on one H100 GPU, summing to 12 s.", "r²SCAN relaxation, 2 runs (spin-polarised, 7 steps): 15 s (9 atoms, 360 k-points) and 2.9 min (18 atoms, 128 k-points) on 16 vCPUs.", "r²SCAN relaxation, 2 runs (spin-polarised, 6 steps): 76 s (9 atoms, 360 k-points) and 77 s (18 atoms, 112 k-points) on 4 vCPUs.", "r²SCAN single point with band energies (18 atoms, 270 k-points, bands at 212 k-points, spin-polarised): 99 s on 16 vCPUs (AMD EPYC).", "The learned potential PET-MAD, first guess at the structure, which DFT may not use (9 atoms): 12 s on 4 vCPUs (Intel Xeon).", "r²SCAN single point, 6 runs (9 atoms): from 8 s (360 k-points, light settings) to 18 s (576 k-points) on 4 vCPUs (AMD EPYC), summing to 83 s.", "r²SCAN single point, 2 runs (spin-polarised): 61 s (18 atoms, 288 k-points) and 3.9 min (54 atoms, 96 k-points) on 16 vCPUs (AMD EPYC).", "r²SCAN relaxation (9 atoms, 324 k-points, 5 steps): 25 s on 4 vCPUs (AMD EPYC).", "r²SCAN relaxation (54 atoms, 45 k-points, spin-polarised, 5 steps): 6.7 min on 16 vCPUs (AMD EPYC).", "r²SCAN single point with band energies, 2 runs (9 atoms, 360 k-points): 12 s (bands at 134 k-points) and 15 s (bands at 372 k-points) on 16 vCPUs (AMD EPYC).", "r²SCAN single point with band energies, 2 runs (9 atoms, 360 k-points): 9 s (bands at 14 k-points) and 9 s (bands at 8 k-points) on 4 vCPUs (AMD EPYC).", "The learned potential PET-OMat, relaxations of the shaken end members, with the choice of their supercell (54 atoms): 23 s on 4 vCPUs (Intel Xeon).", "icet and the learned potential PET-OMat, search for a special quasirandom structure, and its relaxation to start DFT from (54 atoms): 26 s on 4 vCPUs (Intel Xeon).", "Together these used 5.6 vCPU-hours and 12 s of an H100.", "Its runs, timed or not, include those on its pure end members."]}}